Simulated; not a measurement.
{"material": "amorphous As₁₇Te₈₃", "family": "selector and phase-change alloys", "design": {"base": "Te", "second": "As", "second_percent": 17, "third": null, "third_percent": 0, "fourth": null, "fourth_percent": 0}, "nominal_atomic_percent": {"As": 17.0, "Te": 83.0}, "method": "One cell of this glass, which learned potentials quenched from the melt and DFT then relaxed. One cell's values scatter about the glass's. The melts were cooled under a load, which was chosen to bring six trial glasses near their measured densities. So fast a quench leaves more disorder than a real glass has, and the composition may really crystallise or unmix. VASP then calculated the cells in r²SCAN+rVV10 at one k-point, without spin. A learned potential proposes how the ions follow a strain or a field, and directions in which it slides are pinned. That can leave one cell's modulus a fifth too high. The moduli are Voigt's averages, an upper bound. Neighbours are counted within 0.4 Å of the sum of their covalent radii but not across four-membered rings, and their means are over the atoms. The mean bond length averages each kind of bond's median. The formation energy is from the elements' crystals and molecules, with no correction. The electrons' responses are plain r²SCAN's. The spectrum is of independent electrons on a finer mesh, with the empty bands raised by HSE06's shift. Tauc's line is fitted where α is 100,000 to 400,000 per cm. The index is at 1550 nm, from that spectrum alone. The index leaves out the defects' absorption, below the Tauc gap or under 0.25 eV in r²SCAN. A nearly gapless cell's index can be a fifth from the others'.", "check_against_measurements": {"summary": "Against measurements on chalcogenide films and glasses, this method's mean error, and its root-mean-square error in a change, were: density 3% low and 4% (32 cases, and 1 with no value); Young's modulus 14% low and 20% (32 cases); index 7% high and 11% (18 cases); dielectric constant κ 4% high and 24% (8 cases, and 2 with no value); Tauc gap 22% low and 29% (27 cases). Over amorphous materials of all sorts, they were 1% high and 2% for 50 bond lengths, and 1% high and 13% for 53 coordination numbers. Between like materials the Tauc gap did no better than predicting no change. There were too few cases to judge dielectric constant κ. No formation energy or thermal conductivity was compared.", "properties": {"density": {"bar": "met", "least_change_taken_as_resolved": "10%"}, "Young's modulus": {"bar": "missed, with an error in a change of 20%, against a bar of 13% and 44% for predicting no change", "least_change_taken_as_resolved": "22%"}, "refractive index": {"bar": "missed, with an error in a change of 11%, against a bar of 3.5% and 22% for predicting no change", "least_change_taken_as_resolved": "13%"}, "mean bond length": {"bar": "missed, with an error in a change of 2.7% among films, against a bar of 2% and 22% for predicting no change", "least_change_taken_as_resolved": "4%"}, "mean coordination number": {"bar": "missed, with an error in a change of 13% (15% among films), against a bar of 10% and 69% for predicting no change", "least_change_taken_as_resolved": "17%"}}, "failed": {"Tauc gap, between like materials": "an error in a change of 29%, against a bar of 9% and 24% for predicting no change"}}, "atoms_in_the_cell": {"As": 18, "Te": 85}, "density_g_per_cm3": 5.566, "youngs_modulus_gpa": 18.448, "mean_coordination": 2.388, "mean_bond_length_angstrom": 2.775, "formation_energy_ev_per_atom": 0.124, "bulk_modulus_gpa": 14.354, "shear_modulus_gpa": 7.174, "failures": [], "structure_from_the_learned_potential": {"cubic_cell_side_angstrom": 15.15, "positions_angstrom": {"As": [[9.49, 10.116, 2.923], [11.468, 2.167, 1.303], [12.043, 13.294, 0.942], [2.484, 8.188, 10.515], [8.616, 5.39, 11.471], [14.493, 10.342, 10.427], [12.956, 0.788, 12.792], [5.969, 7.708, 10.043], [7.962, 3.293, 5.337], [8.812, 0.961, 5.149], [4.153, 3.245, 4.791], [0.184, 13.011, 2.849], [12.513, 10.812, 7.106], [5.866, 13.002, 6.243], [10.739, 4.235, 11.02], [7.266, 12.05, 4.505], [6.409, 0.519, 14.69], [8.82, 1.001, 2.635]], "Te": [[0.499, 13.305, 14.114], [6.328, 0.256, 2.201], [10.742, 8.088, 12.682], [2.904, 1.323, 6.274], [3.071, 12.453, 5.7], [5.29, 6.587, 13.763], [13.217, 6.166, 6.236], [8.938, 10.536, 14.133], [5.692, 0.001, 10.345], [2.56, 12.567, 1.853], [12.328, 14.054, 4.795], [0.156, 8.096, 9.273], [1.955, 10.958, 11.233], [6.174, 0.398, 5.808], [13.48, 9.226, 13.362], [0.251, 11.799, 5.161], [5.608, 10.892, 2.749], [4.094, 8.773, 8.504], [10.375, 12.27, 10.345], [1.05, 8.732, 5.528], [6.754, 12.371, 11.913], [10.277, 13.352, 2.913], [10.335, 4.54, 5.116], [7.597, 3.366, 14.837], [14.584, 7.332, 15.084], [0.079, 1.389, 14.108], [0.907, 4.945, 12.133], [3.167, 1.018, 0.092], [5.036, 4.209, 11.145], [12.645, 7.407, 3.297], [10.71, 8.75, 4.799], [7.627, 2.966, 11.671], [9.491, 7.28, 8.33], [10.721, 9.232, 0.821], [11.196, 2.657, 13.787], [10.604, 3.954, 8.348], [3.067, 12.427, 8.482], [14.072, 2.529, 6.105], [11.679, 12.226, 12.748], [3.243, 14.472, 11.81], [1.131, 10.528, 13.876], [7.49, 9.878, 5.992], [1.89, 4.636, 1.232], [5.813, 5.52, 2.605], [4.472, 2.26, 9.206], [13.444, 0.312, 1.516], [13.069, 4.949, 14.245], [13.253, 4.017, 1.778], [2.508, 6.998, 14.249], [7.249, 11.652, 8.23], [14.152, 13.324, 11.749], [7.162, 6.233, 7.199], [9.851, 0.064, 10.746], [12.461, 6.254, 10.956], [8.005, 12.58, 0.631], [0.158, 8.449, 2.923], [8.737, 3.768, 2.204], [9.075, 6.043, 13.972], [8.187, 0.324, 8.51], [1.767, 3.131, 3.568], [2.523, 5.405, 9.946], [14.616, 11.895, 8.247], [4.538, 3.775, 0.659], [13.707, 1.903, 10.549], [2.552, 0.374, 2.712], [13.489, 4.732, 8.691], [14.427, 15.046, 6.876], [4.02, 5.32, 6.353], [7.253, 8.649, 2.983], [12.28, 0.087, 8.957], [1.982, 2.212, 12.187], [1.014, 5.966, 6.129], [1.67, 14.675, 9.374], [8.925, 14.79, 14.315], [11.72, 9.684, 9.358], [3.756, 7.111, 3.469], [13.583, 11.309, 1.882], [10.791, 12.916, 6.853], [3.201, 8.796, 1.295], [7.693, 3.426, 8.049], [8.129, 9.198, 9.898], [11.476, 1.995, 4.546], [5.136, 13.239, 13.937], [1.239, 2.985, 7.72], [5.458, 8.968, 12.352]]}}, "structure_relaxed_by_dft": {"cubic_cell_side_angstrom": 15.38, "positions_angstrom": {"As": [[9.532, 10.277, 2.99], [11.809, 2.421, 1.748], [12.331, 13.789, 1.091], [2.613, 8.401, 11.126], [8.609, 5.364, 11.59], [14.818, 10.406, 10.893], [13.147, 0.987, 13.004], [5.925, 7.893, 10.32], [8.032, 3.283, 5.493], [8.979, 1.037, 5.114], [4.161, 3.148, 4.543], [0.311, 13.287, 3.004], [12.99, 10.667, 7.417], [6.148, 13.385, 6.417], [10.709, 4.111, 11.153], [7.399, 12.224, 4.648], [6.946, 0.833, 14.832], [9.039, 1.218, 2.596]], "Te": [[0.431, 14.04, 14.222], [6.573, 0.494, 2.071], [10.634, 8.061, 12.686], [2.76, 1.332, 5.967], [3.545, 12.839, 5.923], [4.922, 6.165, 13.741], [13.592, 6.298, 6.357], [8.925, 10.619, 14.628], [5.914, 15.341, 10.395], [2.618, 12.705, 1.979], [12.447, 14.092, 5.104], [0.192, 7.958, 10.164], [1.849, 10.957, 11.931], [6.359, 0.502, 5.587], [13.438, 9.729, 13.705], [0.427, 12.077, 5.405], [5.728, 11.066, 2.887], [4.035, 9.089, 8.937], [10.711, 11.892, 10.711], [1.049, 9.126, 5.244], [6.558, 11.773, 12.131], [10.532, 13.534, 3.014], [10.279, 4.614, 5.033], [7.619, 3.411, 14.938], [14.621, 7.559, 15.103], [0.053, 1.628, 14.262], [0.721, 5.04, 12.065], [3.397, 0.843, 0.1], [4.899, 4.072, 11.106], [12.744, 7.574, 3.312], [11.033, 9.15, 4.839], [7.608, 2.935, 11.751], [9.545, 7.133, 8.519], [10.908, 9.524, 0.913], [11.41, 2.68, 14.07], [10.653, 4.204, 8.383], [3.138, 12.741, 8.652], [14.44, 2.25, 7.25], [12.205, 12.71, 12.876], [3.55, 14.881, 12.04], [0.444, 11.043, 14.597], [7.577, 10.021, 6.103], [1.694, 4.702, 0.995], [5.642, 5.404, 2.468], [4.667, 2.01, 9.083], [13.738, 0.453, 1.977], [13.097, 4.997, 14.425], [13.596, 4.331, 1.804], [2.204, 7.157, 14.295], [7.335, 11.619, 8.463], [14.633, 13.722, 11.704], [7.144, 6.231, 7.393], [10.064, 15.374, 10.718], [12.379, 6.147, 11.436], [8.088, 12.914, 0.605], [15.357, 8.582, 2.735], [8.933, 3.884, 2.085], [9.13, 6.16, 14.085], [8.448, 0.395, 8.497], [1.748, 3.124, 3.356], [2.541, 5.53, 10.028], [15.248, 11.479, 8.474], [4.313, 3.915, 0.245], [13.79, 2.004, 10.657], [2.57, 0.295, 2.684], [13.707, 4.814, 8.707], [15.062, 14.777, 7.076], [4.145, 5.085, 6.315], [7.322, 8.779, 3.041], [12.448, 15.304, 9.233], [2.133, 2.635, 12.567], [0.988, 6.252, 6.065], [1.564, 14.964, 9.295], [9.282, 14.991, 14.486], [11.957, 9.615, 9.616], [3.657, 7.117, 3.207], [13.921, 11.696, 1.844], [11.32, 12.798, 7.256], [3.3, 8.811, 1.023], [7.828, 3.375, 8.216], [8.168, 9.311, 9.931], [11.897, 2.451, 4.525], [5.069, 13.313, 13.84], [1.586, 3.515, 7.376], [5.502, 9.1, 12.681]]}}, "run_times": ["melt and quench on a learned NEP in LAMMPS, and an anneal on PET-MAD-S 1.6, 6 runs (97 to 104 atoms): 600 to 1,588 s each on 4 vCPUs (AMD EPYC, Intel Xeon).", "r²SCAN+rVV10 relaxation in VASP, 6 runs (97 to 104 atoms): 983 to 2,358 s each on 16 vCPUs (AMD EPYC, Intel Xeon).", "a step, with no result, 4 runs: 92 to 138 s each on 16 vCPUs (AMD EPYC).", "r²SCAN+rVV10 elastic constants in VASP, 6 runs (97 to 104 atoms): 1,019 to 1,418 s each on 16 vCPUs (AMD EPYC, Intel Xeon).", "HSE06 levels in VASP, 4 runs (97 to 104 atoms): 208 to 316 s each on 16 vCPUs (AMD EPYC, Intel Xeon).", "r²SCAN optical spectrum in VASP, 4 runs (97 to 104 atoms): 489 to 948 s each on 16 vCPUs (AMD EPYC, Intel Xeon)."]}